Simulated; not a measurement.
{"formula": "Rb2Mo(O2)4", "space_group": "P2_1/c", "property": "effective masses", "method": {"name": "r²SCAN without spin–orbit coupling or phonons, as the bare bands' conductivity masses, averaged over each edge's carriers at 300 K", "program": "The DFT code and BoltzTraP2 26.3.1"}, "notes": ["A carrier's mass is the harmonic mean over directions.", "The distance to the next band is the least at one k-point, among the states within 0.1 eV of the edge.", "A density-of-states mass gives the effective density of states at 300 K, and can lie under the conductivity mass where a band isn't parabolic.", "Values are capped at 50 mₑ. A heavier mass is only rough, and the interpolation's noise can make it far too light.", "Coordinates of k are in the reciprocal axes of the conventional cell.", "The remaining notes are on the crystal's structure and ground state.", "The gap in r²SCAN is typically 20 to 30% too narrow, by our tests."], "caution": "Some of these results are doubtful; see the notes after them.", "values": {"electron_mass_mₑ": 29, "electron_masses_by_direction_mₑ": {"along a": 17, "along b": 26, "normal to the ab plane": "over 50"}, "electron_density_of_states_mass_mₑ": 12, "effective_density_of_conduction_states_at_300_K_per_cm3": 1.1e+21, "conduction_bottom_at": "zone-boundary point k = (0.5, 0, 0)", "distance_to_the_next_conduction_band_eV": 0.0, "hole_mass_mₑ": 31, "hole_masses_by_direction_mₑ": {"normal to the ab plane": 24, "along b": 34, "along a": 42}, "hole_density_of_states_mass_mₑ": 15, "effective_density_of_valence_states_at_300_K_per_cm3": 1.4e+21, "valence_top_at": "Γ", "distance_to_the_next_valence_band_eV": 0.0}, "structure": {"cell": {"a": 6.925, "b": 8.621, "c": 13.274, "beta": 116.52}, "sites": [["Rb", "4e", 0.0102, 0.0237, 0.2684], ["Rb", "4e", 0.3439, 0.1908, 0.0899], ["Mo", "4e", 0.3183, 0.7223, 0.0858], ["O", "4e", 0.0769, 0.697, 0.6098], ["O", "4e", 0.1456, 0.7375, 0.9213], ["O", "4e", 0.2078, 0.5114, 0.0827], ["O", "4e", 0.2772, 0.6236, 0.4688], ["O", "4e", 0.2818, 0.6211, 0.6831], ["O", "4e", 0.3617, 0.5588, 0.1959], ["O", "4e", 0.3694, 0.2323, 0.8404], ["O", "4e", 0.427, 0.1449, 0.4251]], "relaxed_in": "r²SCAN", "starting_structure": "a calculated one from the Materials Cloud three-dimensional crystals database, as copied in the data set Massive Atomic Diversity"}, "ground_state": {"method": "r²SCAN", "program": "dft", "energy_above_hull_meV_per_atom": 277, "magnetic_order": "none"}, "notes_on_the_results": {"notes": ["Electrons, whose edge lies at the zone-boundary point k = (0.5, 0, 0): 17.2 mₑ along a, 26.4 along b and 120 normal to the ab plane, with a harmonic mean of 28.8. Their density-of-states mass, with all bands and valleys, is 12.2 mₑ. At the edge's own wavevector, the next band lies 0.03 eV higher. Among the states within 0.1 eV of the edge, that vertical distance falls to zero.", "The gap of these bands, 1.94 eV, is well under HSE06's with spin–orbit coupling, 3.26, so their edges may be other states than the real ones, or have other shapes.", "A check of the slopes at some points suggests that the interpolation makes the holes about 9% too heavy."], "on_the_method": {"known_error": "We have no test on bands as narrow as its electrons' and holes', whose masses depend strongly on the functional, and whose real carriers often hop as small polarons."}}, "run_times": {"this_property": ["r²SCAN single point with band energies, 4 runs (44 atoms, 18 k-points): from 10 s (bands at 28 k-points) to 93 s (bands at 320 k-points) on 16 vCPUs, summing to 3.7 min.", "BoltzTraP2, band interpolation and Boltzmann transport (44 atoms, 20 bands, 116 irreducible k-points): 4 s on 4 vCPUs (Intel Xeon).", "Together these used 59 vCPU-minutes."]}}